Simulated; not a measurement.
{"formula": "MnFeRu4Ga2", "space_group": "P4/mmm", "property": "magnetic ground state among collinear orders", "method": {"name": "r²SCAN", "program": "dft", "known_error": "On metals of V to Ni other than oxides and halides in our tests, it told rightly whether a magnet has a net moment or is an antiferromagnet in 82 of 96, made strong magnets' net moments 14% too large on average, and gave moments to 13 of 22 that have no magnetic order. Its competing phases and elements may have used any of our builds. Put on one zero, their energies agreed within 0.13 meV per atom in nine of ten, but about one magnetic run in fifty ended in another state."}, "notes": ["The moments are spins alone, and a site's is that within a sphere whose radius is about 0.4 of its atom's shortest bond.", "r²SCAN puts the magnetic metals Cr, Fe and Co too low in energy beside many of their compounds, so one that has been made can seem unstable, most of all where that element is among its competing phases.", "Plain r²SCAN's moments in the antiferromagnetic metals that we tested were about right where the measured ones are large, but 1 to 2 μB too high where those are about 2 μB or less. Plain r²SCAN also gives moments, small or large, to many metals that have no magnetic order."], "caution": "Some of these results are doubtful; see the notes after them.", "values": {"magnetic_order": "antiferromagnetic", "kind_of_order_is_decided_in_this_method": true, "net_moment_μB_per_formula_unit": 0.0, "site_moments_μB": {"Mn": [3.07, -3.07], "Fe": [3.08, -3.08], "Ru": [0.21, -0.21, 0.05, -0.05]}, "list_of_orders": [{"order": "the ground state's order (spins opposed in half of the Mn–Mn pairs at 4.21 Å, half of the Fe–Mn pairs at 4.21 Å, all of the Mn–Mn pairs at 5.95 Å and all of the Fe–Fe pairs at 5.95 Å)", "energy_meV_per_magnetic_atom": -53}, {"order": "spins opposed in half of the Mn–Mn pairs at 4.21 Å, half of the Fe–Mn pairs at 4.21 Å, 5/6 of the Mn–Mn pairs at 5.95 Å and 5/6 of the Fe–Fe pairs at 5.95 Å", "energy_meV_per_magnetic_atom": -33}, {"order": "spins opposed in half of the Mn–Mn pairs at 4.21 Å, half of the Fe–Mn pairs at 4.21 Å, all of the Mn–Mn pairs at 5.95 Å and 2/3 of the Fe–Fe pairs at 5.95 Å", "energy_meV_per_magnetic_atom": -16.5}, {"order": "Fe opposed to Mn (spins opposed in none of the Mn–Mn pairs at 4.21 Å, all of the Fe–Mn pairs at 4.21 Å, none of the Mn–Mn pairs at 5.95 Å and none of the Fe–Fe pairs at 5.95 Å)", "energy_meV_per_magnetic_atom": -5.2}, {"order": "spins opposed in all of the Mn–Mn pairs at 4.21 Å, half of the Fe–Mn pairs at 4.21 Å, 1/3 of the Mn–Mn pairs at 5.95 Å and 1/3 of the Fe–Fe pairs at 5.95 Å", "energy_meV_per_magnetic_atom": -1.8}, {"order": "parallel spins", "energy_meV_per_magnetic_atom": 0}]}, "structure": {"cell": {"a": 4.213, "c": 5.953}, "sites": [["Mn", "1a", 0, 0, 0], ["Fe", "1d", 0.5, 0.5, 0.5], ["Ru", "4i", 0, 0.5, 0.2503], ["Ga", "1b", 0, 0, 0.5], ["Ga", "1c", 0.5, 0.5, 0]], "relaxed_in": "r²SCAN", "starting_structure": "a calculated one from the Open Quantum Materials Database"}, "ground_state": {"method": "r²SCAN", "program": "dft", "energy_above_hull_meV_per_atom": 1}, "notes_on_the_results": {"notes": ["By their coarse meshes of k-points, the list's energies can be several meV off.", "Spins are opposed in half of the Fe–Mn pairs at 4.21 Å and in half of the Fe–Fe pairs at 4.21 Å. The spins form alternating (101) layers, 3.4 Å apart.", "This is the lowest state found from 12 collinear starts. The list's distances and energies, per Mn or Fe atom, are from rougher runs with fewer k-points, on the structure relaxed from parallel spins. With the two compared states relaxed and with the full k-points, this state lies 52 meV per Mn or Fe atom below parallel spins. The list leaves out further states, from −11.8 up."]}}